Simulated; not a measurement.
{"property": "binding of a point defect to a dislocation", "host": "C", "host_structure": "diamond-cubic", "dislocation": "90° Shockley partial", "burgers_vector": "1/6⟨112⟩, 1.45 Å long", "line": "⟨110⟩", "glide_plane": "{111}", "form": "glide set, with the double-period reconstruction", "defect": "Si in place of C", "series": ["Substitutes for C, and its vacancy, at the 90° Shockley partial (double period) in diamond, by defect", "Si in place of C at the dislocations of diamond, by dislocation", "Substitutional Si at the 90° Shockley partial (double period) in diamond-cubic elements, by host"], "definition": "The defect's energy in the perfect crystal less that at its best place found at the core, each over the same cell without it, so that a positive value means attraction. The defect is defined by the atoms added and removed, and may take any shape. The main value has the Fermi level at the middle of each method's own gap, and on each side the charge that HSE06 makes stable there, among those found. The cores' own bands keep their filling.", "cell": "A periodic cell of 576 atoms, 10.1 Å long along the line, has two straight dislocations of opposite sign, joined by a ribbon of intrinsic stacking fault. Each lies 12 Å from the nearest other, and the cell was strained to cancel its mean stress, except along the line. One dislocation takes the defect.", "method": "Plane-wave PAW DFT in our DFT code, at 0 K, with no vibrations or spin–orbit coupling. Every run has a cutoff of 330 eV (the middle of its fade, and below the program's default for many elements) and Gaussian smearing of 0.01 eV. r²SCAN relaxed the structures, at its own lattice. The values in HSE06 and a dielectric-dependent r²SCAN hybrid (17.3% exact exchange, which is 1/ε∞ in r²SCAN) are single points on those. Each supercell's energy follows our DFT code's search for lower electronic states, magnetic ones included. The reference is a perfect supercell of 576 atoms with the same length along the line. Forces are under 0.02 eV/Å, at the k-point (¼, ¼, ¼). Charged cells have Kumagai and Oba's correction, with r²SCAN's static permittivity (a mean of 5.8), and the two cells are aligned by the potential at the atoms farthest from the cores. A charge counts only where our own test finds its carriers bound to the defect, and not spread through the cell or along a core. A carrier that only a hybrid's own relaxation would trap is missed.", "search": "At the core the learned potential PET-MAD made 79 relaxations, from unlike sites and from random leaps. At each charge of the main search another learned potential relaxed 57 starts. DFT relaxed 18 structures: the lowest of those and some sites picked for their strain or bonding, and at other charges its own lowest and some with a bond opened. The perfect crystal was searched likewise, with 3 in DFT.", "known_errors": "This kind of calculation missed its small check against measurements. In Si, r²SCAN binds neutral O 44% and neutral B 90% more strongly than measured, and neutral Au 53% more weakly, though measurements average over sites. A weaker check of sites, mostly against images of nitride alloys, passed with 9 of 10: in eight cases in GaN, AlN and diamond (four from one experiment) r²SCAN puts the solute on the observed side of the core, as its size alone would, and in GaN it picks the dislocation that gathers more Al, but not the one that gathers more Mg. Binding energies in other hosts, and the charge levels, are unchecked. In 15 repeats, a cell with 1.8 times the atoms changed r²SCAN's binding by 0.025 eV (3%) on average, and by up to 0.08 eV (20%) for a charged dopant in GaAs. In 5, a longer line changed it by 0.016 eV (1%) on average. In 29 random cases, two searches from different seeds, one twice as wide and neither with exchanges of atoms, gave main values within 0.05 eV in 25. For a vacancy and an interstitial in SiC they differed by 0.6 and 0.7 eV (19 and 66%). In 6 cases the energy at some charge differed by over 0.1 eV, so the other charges and the levels are less sure. On 67 bindings in 14 semiconductors, r²SCAN in VASP differed by 0.024 eV (2%) on average, and at most by 0.18 eV (43%), for Cu in InP. That leaves out five in which VASP ended in another spin state, and those in which it gave no value. In 58 tests of r²SCAN, PBEsol and RPBE on small cells, these settings gave forces within 0.5% of those at 600 eV with the default cores.", "charge": {"at_the_core": 0, "in_the_perfect_crystal": 0}, "binding_energy_eV": {"r²SCAN": 2.62, "HSE06": 2.66, "dielectric-dependent r²SCAN hybrid": 2.67}, "agreement": "All find attraction. They span 0.05 eV, or 2% of their mean size.", "by_charge": {"+2": {"r²SCAN at the core": "leaves holes in a band", "r²SCAN in the perfect crystal": "leaves holes in a band"}, "0": {"r²SCAN at the core": "4 C at 1.75–1.82 Å, 0.0 μB", "r²SCAN in the perfect crystal": "4 C at 1.72 Å, 0.0 μB", "binding_eV": {"r²SCAN": 2.62, "HSE06": 2.66}}, "−1": {"r²SCAN at the core": "5 C at 1.80–2.05 Å, 1.0 μB", "r²SCAN in the perfect crystal": "not calculated"}, "−2": {"r²SCAN at the core": "5 C at 1.80–2.06 Å, 0.0 μB", "r²SCAN in the perfect crystal": "leaves electrons in a band"}}, "charge_levels": {"about": "Transitions between the charges that count, in eV above the perfect crystal's valence edge, so with no shallow, hydrogen-like ones. HSE06 has only the charges that r²SCAN makes stable in or near its gap, at the core or in the crystal. The core's are given only within the window in which the clean core stays neutral, as judged by the clean array's bands and by opening a bond to trap two carriers.", "r²SCAN": {"crystal's_gap": 4.38, "in_the_perfect_crystal": "none found", "window": [0.01, 3.88], "at_the_core": {"0/−1": 3.19}, "binding_eV_with_the_Fermi_level_at_the_window's_ends": [2.62, 3.31]}, "HSE06": {"crystal's_gap": 5.29, "in_the_perfect_crystal": "none found", "window": [0.01, 4.81], "at_the_core": {"0/−1": 3.94, "−1/−2": 4.55}, "binding_eV_with_the_Fermi_level_at_the_window's_ends": [2.66, 3.79]}}, "by_place": {"about": "r²SCAN's binding at each unlike place that it relaxed, with the charge 0 there and in the perfect crystal.", "columns": ["x from the core's middle (Å)", "y", "the clean site's volume (% over the crystal's)", "nearest atoms", "binding (eV)"], "rows": [[1.5, 1.9, 11.8, "4 C at 1.75–1.82 Å", 2.62], [0.1, 1.5, 10.9, "4 C at 1.76–1.79 Å", 2.27], [-0.7, 2.0, 9.0, "4 C at 1.72–1.81 Å", 2.25], [0.5, -0.6, 2.6, "4 C at 1.69–1.79 Å", 1.17], [0.0, -0.2, 3.4, "5 C at 1.79–2.01 Å", 1.02], [5.8, -6.2, -0.3, "4 C at 1.72 Å", -0.07, "between the dislocations"], [-1.4, -2.7, -7.9, "4 C at 1.68–1.71 Å", -1.66]]}, "structures_in_r²SCAN": {"about": "Of the main states. Atoms are given in Å from the guest, with z along the line, and at the core y normal to {111}. The crystal's nearest neighbours are 1.54 Å apart. A Löwdin charge depends on its basis, and suits only a comparison of the two places.", "clean_core": {"period_ang": 5.03, "in_5.03_ang_of_line": {"rings_of_3_4_5_or_7_atoms": {"5": 4, "7": 8}, "atoms_without_their_four_usual_neighbours": {}}, "shortest_and_longest_bonds_ang": {"C–C": [1.48, 1.71]}, "least_and_greatest_bond_angle_deg": [94, 133]}, "at_the_core": {"ang_from_the_core's_middle": 2.4, "side": "away from the extra half-plane (stretched)", "clean_site's_Voronoi_volume_percent_over_the_crystal's": 11.8, "clean_site's_neighbours": {"C": 4}, "electron's_potential_energy_at_the_clean_site_over_the_far_atoms'_eV": -0.42, "nearest_atoms": "4 C at 1.75–1.82 Å", "ang_off_its_site": 0.07, "host_atoms_that_moved_over_0.3_bonds": 0, "Lowdin_charge_e": 1.19, "moment_added_to_the_cell_muB": 0.0, "atoms": ["Si 0.00 0.00 0.00", "C 0.97 -0.46 1.38", "C 0.99 -0.47 -1.39", "C 0.00 1.79 -0.01", "C -1.74 -0.55 0.08", "C 0.12 0.11 -2.55", "C 1.06 -2.00 1.22", "C 0.12 0.11 2.57", "C -2.27 0.05 -1.24", "C -2.29 0.05 1.33", "C 0.43 -2.62 -0.18", "C -0.73 2.22 1.27", "C -0.73 2.23 -1.27", "C 2.36 0.14 1.28", "C 1.50 2.24 -0.01", "C 2.37 0.15 -1.29", "C 1.19 -2.01 -1.36"]}, "in_the_perfect_crystal": {"nearest_atoms": "4 C at 1.72 Å", "ang_off_its_site": 0.0, "host_atoms_that_moved_over_0.3_bonds": 0, "Lowdin_charge_e": 1.27, "moment_added_to_the_cell_muB": 0.0, "relaxation_volume_from_the_cell's_pressure_ang3": 9.0, "atoms": ["Si 0.00 0.00 0.00", "C 0.81 -0.58 1.40", "C 0.81 -0.58 -1.40", "C -1.62 -0.58 0.00", "C 0.00 1.72 0.00", "C 0.01 -0.01 -2.56", "C 0.01 -0.01 2.56", "C -2.23 -0.01 -1.27", "C -2.23 -0.01 1.27", "C -0.74 2.10 -1.27", "C -0.74 2.10 1.27", "C 1.47 2.10 0.00", "C 2.22 -0.01 -1.29", "C 2.22 -0.01 1.29", "C -1.49 -2.09 0.00", "C 0.75 -2.09 1.29", "C 0.75 -2.09 -1.29"]}}, "run_times": ["r²SCAN relaxation of the host alone in the dipole's cell, with a search for lower electronic states, in our DFT code (576 atoms): 310 s on 8 vCPUs (AMD EPYC).", "a search of a defect's sites and shapes, with the learned potential PET-MAD, 2 runs (576 atoms): 312 to 438 s each on 16 vCPUs (AMD EPYC, Intel Xeon).", "r²SCAN relaxation of the defect in the dipole's cell, with a search for lower electronic states, in our DFT code, 18 runs (576 atoms): 14 to 23 s each on one H100.", "relaxations with a learned potential, and not DFT, 7 runs (576 atoms): 7 to 20 s each on one shared H100.", "r²SCAN relaxation of the host after the guest has left, in the dipole's cell, with a search for lower electronic states, in our DFT code, 2 runs (576 atoms): 16 s each on one H100.", "HSE06 single point of the defect in the dipole's cell, with a search for lower electronic states, in our DFT code, 3 runs (576 atoms): 22 to 24 s each on one H100.", "HSE06 single point of the host alone in the dipole's cell, with a search for lower electronic states, in our DFT code (576 atoms): 22 s on one H200.", "r²SCAN relaxation of carriers that the clean core traps, in the dipole's cell, with a search for lower electronic states, in our DFT code, 2 runs (576 atoms): 314 to 429 s each on 8 vCPUs (AMD EPYC).", "dielectric-dependent r²SCAN hybrid single point of the defect in the dipole's cell, with a search for lower electronic states, in our DFT code (576 atoms): 27 s on one H100.", "dielectric-dependent r²SCAN hybrid single point of the host alone in the dipole's cell, with a search for lower electronic states, in our DFT code (576 atoms): 29 s on one H100.", "r²SCAN relaxation of the host alone in the perfect supercell, with a search for lower electronic states, in our DFT code (576 atoms): 261 s on 8 vCPUs (AMD EPYC).", "r²SCAN relaxation of the defect in the perfect supercell, with a search for lower electronic states, in our DFT code, 3 runs (576 atoms): 13 to 17 s each on one H100.", "HSE06 single point of the defect in the perfect supercell, with a search for lower electronic states, in our DFT code (576 atoms): 23 s on one H100.", "HSE06 single point of the host alone in the perfect supercell, with a search for lower electronic states, in our DFT code (576 atoms): 25 s on one H200.", "dielectric-dependent r²SCAN hybrid single point of the defect in the perfect supercell, with a search for lower electronic states, in our DFT code (576 atoms): 28 s on one H100.", "dielectric-dependent r²SCAN hybrid single point of the host alone in the perfect supercell, with a search for lower electronic states, in our DFT code (576 atoms): 42 s on one H200."]}